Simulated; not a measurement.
{"formula": "NaBa3BiO6", "space_group": "R-3c", "property": "electronic permittivity and Born charges", "method": {"name": "HSE06 perturbation theory, with the ions held, on the structure from r²SCAN", "program": "dft", "known_error": "In our tests of HSE06 on 19 crystals without moments, the electronic permittivity was typically 2% from the measured one, and at worst 35% too low."}, "notes": ["The indices and the reflectance, at normal incidence, hold well below the gap and above the vibrations, and the polarisability is by Clausius and Mossotti's relation. A single permittivity is a mean over directions, and the single index and the reflectance follow from the mean electronic permittivity. The principal indices are listed lowest first, and the birefringence is their spread.", "Tensors have x along a and y in the plane of a and b, and a Born tensor is that of the atom at its site's listed position, with a row for each direction of the field.", "The structure's stability wasn't tested in HSE06.", "The values leave out spin–orbit coupling.", "The remaining notes are on the crystal's structure and ground state.", "The gap in r²SCAN is typically 20 to 30% too narrow, by our tests."], "values": {"electronic_permittivity": 3.76, "refractive_index": 1.94, "principal_refractive_indices": [1.913, 1.953, 1.953], "birefringence": 0.04, "reflectance_below_the_gap": 0.102, "electronic_polarisability_Å3_per_formula_unit": 21.8, "electronic_permittivity_tensor": [[3.81, 0, 0], [0, 3.81, 0], [0, 0, 3.66]], "born_charges_e": [{"site": "Na", "mean": 1.04, "tensor": [[0.87, 0, 0], [0, 0.87, 0], [0, 0, 1.38]]}, {"site": "Ba", "mean": 2.72, "tensor": [[2.7, 0, 0], [0, 2.87, 0.44], [0, 0.43, 2.59]]}, {"site": "Bi", "mean": 4.47, "tensor": [[4.67, 0.09, 0], [-0.09, 4.67, 0], [0, 0, 4.06]]}, {"site": "O", "mean": -2.28, "tensor": [[-2.15, 0.26, -0.22], [0.16, -2.49, 0.5], [-0.25, 0.53, -2.2]]}]}, "structure": {"cell": {"a": 10.432, "c": 12.121}, "sites": [["Na", "6a", 0, 0, 0.25], ["Ba", "18e", 0.3504, 0, 0.25], ["Bi", "6b", 0, 0, 0], ["O", "36f", 0.0214, 0.1753, 0.3972]], "relaxed_in": "r²SCAN", "starting_structure": "a calculated one from the Materials Project"}, "ground_state": {"method": "r²SCAN", "program": "dft", "energy_above_hull_meV_per_atom": 0, "magnetic_order": "none"}, "run_times": {"this_property": ["HSE06 single point (22 atoms, 3×3×3 k-mesh): 24 s on 16 vCPUs (AMD EPYC).", "HSE06 DFPT permittivity and Born charges with their ground state (22 atoms, 3×3×3 k-mesh, further k-points of its own for the field's response): 69 s on 32 vCPUs (AMD EPYC).", "Together these used 43 vCPU-minutes."]}}